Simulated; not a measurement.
{"formula": "CaCoZnGa2", "space_group": "P4/mmm", "property": "plasma frequency and Fermi velocity", "method": {"name": "r²SCAN", "program": "The DFT code and BoltzTraP2 26.3.1", "known_error": "In our tests on 28 metals, its plasma frequencies missed the measured ones by 13% in the median and were mostly too high, most of all in the magnets Fe and FeSn, at 1.7 and 2.6 times the measured."}, "notes": ["BoltzTraP2 interpolated the bands from 210 irreducible k-points. The sums over the Fermi surface are at 300 K, without spin–orbit coupling. The plasma frequency is Drude's, unscreened. All electrons are taken to have one mean free path λ, which isn't calculated. Correlations that make electrons heavier are left out.", "These are the figures of the magnetic order that is given, and can change much with that order.", "The remaining notes are on the crystal's structure and ground state.", "r²SCAN puts the magnetic metals Cr, Fe and Co too low in energy beside many of their compounds, so one that has been made can seem unstable, most of all where that element is among its competing phases.", "r²SCAN can give a metal moments that are too large, or that the real one lacks, and can choose the wrong order."], "values": {"plasma_frequency_eV": 3.5, "rms_fermi_velocity_1e5_m_per_s": 5.85, "resistivity_times_mean_free_path_1e-16_ohm_m2": 25.1, "lowest_plasma_frequency_eV": 3.2, "highest_plasma_frequency_eV": 3.64, "resistivity_times_mean_free_path_along_best_axis_1e-16_ohm_m2": 23.5, "resistivity_times_mean_free_path_along_worst_axis_1e-16_ohm_m2": 29.0, "spin_polarisation_of_current_percent": 73}, "structure": {"cell": {"a": 4.515, "c": 4.615}, "sites": [["Ca", "1a", 0, 0, 0], ["Co", "1d", 0.5, 0.5, 0.5], ["Zn", "1c", 0.5, 0.5, 0], ["Ga", "2e", 0, 0.5, 0.5]], "relaxed_in": "r²SCAN", "starting_structure": "a calculated one from the Alexandria database"}, "ground_state": {"method": "r²SCAN", "program": "dft", "energy_above_hull_meV_per_atom": 127, "magnetic_order": "ferromagnetic"}, "notes_on_the_results": {"notes": ["The plasma frequency is 3.64 eV in the ab plane and 3.20 along c, with a root mean square of 3.50.", "The resistivity times λ is 23.5 × 10⁻¹⁶ Ω m² in the ab plane and 29.0 along c, with a harmonic mean of 25.1.", "The mean plasma frequency is 3.25 eV for the majority spin and 1.29 eV for the minority spin, which add in squares. In these sums the two spins have 0.23 and 0.03 states per eV and atom, with root-mean-square velocities of 5.80 and 6.16 × 10⁵ m/s. With one relaxation time, the current's spin polarisation is 73%, in favour of the majority spin."]}, "run_times": {"this_property": ["r²SCAN single point with band energies (5 atoms, 1,024 k-points, bands at 84 k-points, spin-polarised): 39 s on 4 vCPUs (Intel Xeon).", "r²SCAN single point with band energies, 2 runs (5 atoms, 1,024 k-points, spin-polarised): 14 s (bands at 210 k-points) and 21 s (bands at 320 k-points) on 16 vCPUs (Intel Xeon).", "BoltzTraP2, band interpolation and Boltzmann transport, 2 runs (5 atoms, 5 bands): 9 s (210 irreducible k-points) and 10 s (84 irreducible k-points) on 4 vCPUs (AMD EPYC).", "Together these used 13 vCPU-minutes."]}}